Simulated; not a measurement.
{"formula": "CrPd4Ag", "space_group": "Pmmm", "property": "orbital make-up of the electronic states", "method": {"name": "r²SCAN, with Löwdin's projections of the states", "program": "our DFT code", "known_error": "In our tests on 61 crystals, our DFT code and VASP agreed within 0.05 eV on a centre and 1 point on a share nine times in ten, but another choice of orbitals often changes a share by 10 to 60% of itself, and typically moves a centre by 0.1 eV, or by 0.3 for an early metal's d and 0.7 for a metal's p."}, "notes": ["Our DFT code projects the states on free atoms' orbitals, made orthogonal by Löwdin's method, and our own script averages over energy, so counts and shares are approximate.", "A shell's centre is the mean energy of the middle 80% of its filled states, over all its element's atoms, and its marks are the means around their 10% and 90% points. Its count includes its share of the bonds, so a formally empty shell has one too.", "Energies are from the Fermi level, and states are counted down to −12 eV, or −17 for Cr 3d. A shell may have gaps between its marks, so its centre is a mean and needn't be a level. Weight in a distant band can pull a mark far out, and the centre too.", "Densities of states are of both spins, and are converged to about 5%, except beside narrow peaks and in dips. Those at the Fermi level are averaged over about 0.1 eV, so beside a steep edge they take in its tail.", "The rest of the states lies in shells that aren't named, such as most elements' outer s, or in no orbital, as between the atoms. Most metals' empty p shells aren't projected on, so their neighbours' counts and shares take in part of that weight.", "The remaining notes are on the crystal's structure and ground state.", "r²SCAN puts the magnetic metals Cr, Fe and Co too low in energy beside many of their compounds, so one that has been made can seem unstable, most of all where that element is among its competing phases.", "r²SCAN can give a metal moments that are too large, or that the real one lacks, and can choose the wrong order."], "values": {"filled_shells": {"Cr 3d": {"electrons_per_atom": 4.8, "centre_eV": -1.81, "lower_mark_eV": -4.1, "upper_mark_eV": -0.3}, "Pd 4d": {"electrons_per_atom": 9.4, "centre_eV": -2.47, "lower_mark_eV": -4.5, "upper_mark_eV": -0.6}, "Ag 4d": {"electrons_per_atom": 9.8, "centre_eV": -4.3, "lower_mark_eV": -5.4, "upper_mark_eV": -2.1}}, "states_at_the_fermi_level_per_eV_per_atom": 0.95, "mean_states_per_eV_per_atom_in_ranges_from_the_fermi_level": {"−1.5 to 0 eV": 1.59, "−0.3 to 0 eV": 1.2, "0 to 0.3 eV": 0.57, "0 to 1.5 eV": 0.39}, "shares_at_the_fermi_level_percent": {"Pd 4d": 60, "Cr 3d": 29, "Ag 4d": 2, "the rest": 10}, "states_at_the_fermi_level_per_eV_per_atom_of_its_element": {"Cr 3d": 1.63, "Pd 4d": 0.85, "Ag 4d": 0.11}}, "structure": {"cell": {"a": 2.796, "b": 3.887, "c": 8.372}, "sites": [["Cr", "1a", 0, 0, 0], ["Pd", "2q", 0, 0, 0.3251], ["Pd", "2t", 0.5, 0.5, 0.1602], ["Ag", "1h", 0.5, 0.5, 0.5]], "relaxed_in": "r²SCAN", "starting_structure": "a calculated one from the Alexandria database"}, "ground_state": {"method": "r²SCAN", "program": "our DFT code", "energy_above_hull_meV_per_atom": 32, "magnetic_order": "antiferromagnetic"}, "notes_on_the_results": {"notes": ["Within 1.5 eV of the Fermi level the density of states, per eV and atom and averaged over about 0.1 eV, is highest (1.91) at −0.55 eV. Within 1.5 eV of the Fermi level it is lowest (0.26) at +0.60 eV."]}, "run_times": {"this_property": ["Our DFT code, r²SCAN single point with density of states (12 atoms, 320 k-points, 1,800-point k-mesh for the density of states, spin-polarised): 46 s on 16 vCPUs (AMD EPYC)."]}}